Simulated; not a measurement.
{"formula": "Nd2Zn5Pb", "space_group": "Cmcm", "property": "plasma frequency and Fermi velocity", "method": {"name": "r²SCAN", "program": "Our DFT code and BoltzTraP2 26.3.1", "known_error": "In our tests on 28 metals, its plasma frequencies missed the measured ones by 13% in the median and were mostly too high, most of all in the magnets Fe and FeSn, at 1.7 and 2.6 times the measured."}, "notes": ["BoltzTraP2 interpolated the bands from 770 irreducible k-points. The sums over the Fermi surface are at 300 K, without spin–orbit coupling. The plasma frequency is Drude's, unscreened. All electrons are taken to have one mean free path λ, which isn't calculated. Correlations that make electrons heavier are left out.", "The remaining notes are on the crystal's structure and ground state.", "Nd is calculated as trivalent, with its 4f electrons held in the core, so their moment and levels are left out. Its PAW file is pslibrary's, regenerated with an added f projector that was set by agreement with VASP.", "The ground state's values with spin–orbit coupling are our DFT code's without it, plus the changes that VASP finds in r²SCAN, since our DFT code can't add it with our PAW files that hold 4f electrons in the core."], "values": {"plasma_frequency_eV": 2.97, "rms_fermi_velocity_1e5_m_per_s": 4.28, "resistivity_times_mean_free_path_1e-16_ohm_m2": 26.5, "lowest_plasma_frequency_eV": 1.79, "highest_plasma_frequency_eV": 4.06, "resistivity_times_mean_free_path_along_best_axis_1e-16_ohm_m2": 14.5, "resistivity_times_mean_free_path_along_worst_axis_1e-16_ohm_m2": 67.8}, "structure": {"cell": {"a": 4.436, "b": 16.624, "c": 9.08}, "sites": [["Nd", "4a", 0, 0, 0], ["Nd", "4c", 0, 0.2048, 0.25], ["Zn", "4c", 0, 0.3908, 0.25], ["Zn", "8f", 0, 0.1855, 0.6098], ["Zn", "8f", 0, 0.341, 0.5137], ["Pb", "4c", 0, 0.5536, 0.25]], "relaxed_in": "r²SCAN", "starting_structure": "a measured one from the Crystallography Open Database"}, "ground_state": {"method": "r²SCAN", "program": "our DFT code", "energy_above_hull_meV_per_atom": 3, "magnetic_order_without_4f_moments": "none"}, "notes_on_the_results": {"notes": ["The plasma frequency is 4.06 eV along a, 2.61 along c and 1.79 along b, with a root mean square of 2.97. On their own k-mesh, these sums have 0.39 states per eV and atom at the Fermi level.", "The resistivity times λ is 14.5 × 10⁻¹⁶ Ω m² along a, 33.7 along c and 67.8 along b, with a harmonic mean of 26.5."]}, "run_times": {"this_property": ["Our DFT code, r²SCAN single point with band energies, 7 runs (16 atoms, 144 k-points): from 19 s (bands at 120 k-points) to 59 s (bands at 770 k-points) on 16 vCPUs, summing to 4.2 min.", "BoltzTraP2, band interpolation and Boltzmann transport, 4 runs (16 atoms): from 2 s (6 bands, 64 irreducible k-points) to 5 s (7 bands, 770 irreducible k-points) on 4 vCPUs (Intel Xeon), summing to 13 s.", "Together these used 67 vCPU-minutes."]}}